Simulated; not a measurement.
{"formula": "ZnScInS3", "space_group": "Cmcm", "property": "infrared spectrum", "method": {"name": "r²SCAN, from the harmonic vibrations at Γ and the Born charges", "program": "dft", "known_error": "In our tests of r²SCAN on 200 measured infrared and Raman lines of 41 crystals, half of the frequencies were within 1.6% and nine in ten within 7%, soft ones worst, but no intensity was compared with a measurement."}, "notes": ["By symmetry, the optical modes are 5Ag + 4B1g + B2g + 5B3g, seen in Raman spectra alone; 6B1u + 6B2u + 4B3u, seen in infrared spectra alone; and 2Au, seen in neither.", "Only a few kinds of bond are examined in naming a mode's motion, so it may also stretch others.", "The lines are at their harmonic, transverse frequencies, and a negative one is imaginary. Stability away from Γ wasn't calculated. Intensities are areas, averaged over directions and for a mole of the formula as it's written. A relative one has the largest as 100, and is null where symmetry forbids the line. Brackets give the direction of the field that is absorbed. Only the main shares of the kinetic energy are given.", "The remaining notes are on the crystal's structure and ground state.", "The gap in r²SCAN is typically 20 to 30% too narrow, by our tests."], "caution": "Some of these results are doubtful; see the notes after them.", "structure": {"cell": {"a": 3.784, "b": 14.075, "c": 10.049}, "sites": [["Zn", "4c", 0, 0.4581, 0.25], ["Sc", "4a", 0, 0, 0], ["In", "4c", 0, 0.7406, 0.25], ["S", "4c", 0, 0.0595, 0.25], ["S", "8f", 0, 0.3784, 0.0521]], "relaxed_in": "r²SCAN", "starting_structure": "a calculated one from the Open Quantum Materials Database"}, "values": {"infrared_active_lines": 16, "strongest_line_cm-1": null, "as_calculated_for_the_unstable_structure": {"strongest_line_cm-1": 200, "its_intensity_km_per_mol": 1131, "total_intensity_km_per_mol": 3389, "highest_polar_longitudinal_frequency_cm-1": 362, "lines": [{"frequency_cm-1": -30, "symmetry": "B1u (∥ c)", "relative_intensity": 7, "raman_active": false, "kinetic_energy": "In 64%, S 19%"}, {"frequency_cm-1": 17, "symmetry": "B1g", "relative_intensity": null, "raman_active": true, "kinetic_energy": "In 99%"}, {"frequency_cm-1": 20, "symmetry": "B3u (∥ a)", "relative_intensity": 7, "raman_active": false, "kinetic_energy": "In 64%, S 20%"}, {"frequency_cm-1": 35, "symmetry": "Ag", "relative_intensity": null, "raman_active": true, "kinetic_energy": "In 79%, Zn 16%"}, {"frequency_cm-1": 36, "symmetry": "B3g", "relative_intensity": null, "raman_active": true, "kinetic_energy": "In 99%"}, {"frequency_cm-1": 60, "symmetry": "B2u (∥ b)", "relative_intensity": 21, "raman_active": false, "kinetic_energy": "In 60%, S 30%"}, {"frequency_cm-1": 81, "symmetry": "B1u (∥ c)", "relative_intensity": 4, "raman_active": false, "kinetic_energy": "S 62%, Sc 37%"}, {"frequency_cm-1": 93, "symmetry": "Ag", "relative_intensity": null, "raman_active": true, "kinetic_energy": "Zn 53%, S 26%, In 21%"}, {"frequency_cm-1": 96, "symmetry": "B1g", "relative_intensity": null, "raman_active": true, "kinetic_energy": "Zn 79%, S 21%"}, {"frequency_cm-1": 98, "symmetry": "Au", "relative_intensity": null, "raman_active": false, "kinetic_energy": "S 58%, Sc 42%"}, {"frequency_cm-1": 112, "symmetry": "B2u (∥ b)", "relative_intensity": 0, "raman_active": false, "kinetic_energy": "Zn 54%, S 25%, Sc 18%"}, {"frequency_cm-1": 119, "symmetry": "B3g", "relative_intensity": null, "raman_active": true, "kinetic_energy": "Zn 64%, S 36%"}, {"frequency_cm-1": 122, "symmetry": "B3u (∥ a)", "relative_intensity": 2, "raman_active": false, "kinetic_energy": "Zn 55%, S 28%, Sc 16%"}, {"frequency_cm-1": 169, "symmetry": "B1u (∥ c)", "relative_intensity": 7, "raman_active": false, "kinetic_energy": "Sc 53%, Zn 29%, S 19%"}, {"frequency_cm-1": 188, "symmetry": "B1g", "relative_intensity": null, "raman_active": true, "kinetic_energy": "S 96%"}, {"frequency_cm-1": 191, "symmetry": "B2g", "relative_intensity": null, "raman_active": true, "kinetic_energy": "S 100%"}, {"frequency_cm-1": 195, "symmetry": "B2u (∥ b)", "relative_intensity": 0, "raman_active": false, "kinetic_energy": "Sc 65%, S 30%"}, {"frequency_cm-1": 200, "symmetry": "B3u (∥ a)", "relative_intensity": 100, "raman_active": false, "kinetic_energy": "Sc 61%, S 39%"}, {"frequency_cm-1": 202, "symmetry": "Au", "relative_intensity": null, "raman_active": false, "kinetic_energy": "Sc 58%, S 42%"}, {"frequency_cm-1": 217, "symmetry": "B1u (∥ c)", "relative_intensity": 88, "raman_active": false, "kinetic_energy": "S 60%, Sc 26%"}, {"frequency_cm-1": 217, "symmetry": "B3g", "relative_intensity": null, "raman_active": true, "kinetic_energy": "S 98%"}, {"frequency_cm-1": 252, "symmetry": "Ag", "relative_intensity": null, "raman_active": true, "kinetic_energy": "S 97%"}, {"frequency_cm-1": 254, "symmetry": "Ag", "relative_intensity": null, "raman_active": true, "kinetic_energy": "S 76%, Zn 24%", "motion": "stretches Zn–S"}, {"frequency_cm-1": 257, "symmetry": "B1g", "relative_intensity": null, "raman_active": true, "kinetic_energy": "S 83%, Zn 17%", "motion": "stretches Zn–S"}, {"frequency_cm-1": 260, "symmetry": "B3u (∥ a)", "relative_intensity": 10, "raman_active": false, "kinetic_energy": "S 83%, Zn 17%", "motion": "stretches Zn–S"}, {"frequency_cm-1": 260, "symmetry": "B1u (∥ c)", "relative_intensity": 3, "raman_active": false, "kinetic_energy": "S 51%, Sc 48%"}, {"frequency_cm-1": 276, "symmetry": "B2u (∥ b)", "relative_intensity": 5, "raman_active": false, "kinetic_energy": "S 86%", "motion": "stretches Zn–S"}, {"frequency_cm-1": 294, "symmetry": "B3g", "relative_intensity": null, "raman_active": true, "kinetic_energy": "S 97%"}, {"frequency_cm-1": 304, "symmetry": "B2u (∥ b)", "relative_intensity": 24, "raman_active": false, "kinetic_energy": "Sc 66%, S 34%"}, {"frequency_cm-1": 313, "symmetry": "Ag", "relative_intensity": null, "raman_active": true, "kinetic_energy": "S 96%", "motion": "stretches Zn–S"}, {"frequency_cm-1": 328, "symmetry": "B3g", "relative_intensity": null, "raman_active": true, "kinetic_energy": "S 68%, Zn 31%", "motion": "stretches Zn–S"}, {"frequency_cm-1": 332, "symmetry": "B2u (∥ b)", "relative_intensity": 19, "raman_active": false, "kinetic_energy": "S 66%, Sc 19%", "motion": "stretches Zn–S"}, {"frequency_cm-1": 344, "symmetry": "B1u (∥ c)", "relative_intensity": 0, "raman_active": false, "kinetic_energy": "S 60%, Zn 24%, Sc 16%", "motion": "stretches Zn–S"}]}}, "ground_state": {"method": "r²SCAN", "program": "dft", "energy_above_hull_meV_per_atom": 94, "magnetic_order": "none"}, "notes_on_the_results": {"notes": ["The second strongest line, at 217 cm⁻¹, is 88% as strong as the strongest, so a small error could make them change places. No line or strength counts as a value, since the structure is unstable.", "The Born charges, as means over directions and each element's atoms, are 1.73 for Zn, 3.87 for Sc, 2.48 for In and −2.69 for S. A line's dipole needn't follow from the mean Born charges, since their principal values run from 2.56 to 4.66 for Sc, from 2.11 to 3.13 for In and from −3.31 to −2.07 for S.", "An imaginary frequency means that in r²SCAN the crystal would distort along that vibration. Moving the atoms along the vibration at 30i cm⁻¹ would lower the space group to Cmc2_1."]}, "run_times": {"this_property": ["r²SCAN DFPT Γ-point phonons, permittivity and Born charges with their ground state (12 atoms, 81 k-points, further k-points of its own for the field's response): 52 s on 16 vCPUs (Intel Xeon).", "r²SCAN DFPT Γ-point phonons with their ground state (12 atoms, 270 k-points): 85 s on 16 vCPUs (Intel Xeon).", "Together these used 37 vCPU-minutes."]}}